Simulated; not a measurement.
{"formula": "Pd3Cu2Si", "space_group": "Cmmm", "property": "Bader charges", "method": {"name": "r²SCAN, with Bader's analysis of the density", "program": "our DFT code", "known_error": "In our tests on over 100 crystals, our DFT code's and VASP's mean charges of an element differed by 0.01 e in the median, and by about 0.3 e at most, in perchlorates, where our DFT code's match a calculation with all the electrons."}, "notes": ["Sites are numbered by element in the order of the structure's list, and are given only where an element's atoms differ by 0.05 e or more.", "A Bader charge is not an oxidation state: in a salt it's usually smaller, and in an alloy it also counts how the atoms share the space.", "Our own script averages the atoms' charges, and gives any maximum of the density on a bond between two like atoms of a non-metal or metalloid to those atoms.", "Electrons between the atoms, as in an electride, count as an atom's unless the density has a maximum there."], "values": {"mean_charges_e": {"Pd": -0.42, "Cu": 0.22, "Si": 0.83}, "charges_of_unlike_sites_e": {"Cu1": 0.18, "Cu2": 0.28, "Cu3": 0.21}, "mean_basin_volumes_Å3": {"Pd": 15.6, "Cu": 11.2, "Si": 10.4}}, "structure": {"cell": {"a": 4.03, "b": 12.192, "c": 6.482}, "sites": [["Pd", "4k", 0, 0, 0.2513], ["Pd", "8n", 0, 0.3284, 0.2726], ["Cu", "2b", 0.5, 0, 0], ["Cu", "2c", 0.5, 0, 0.5], ["Cu", "4i", 0, 0.1686, 0], ["Si", "4j", 0, 0.1537, 0.5]], "relaxed_in": "r²SCAN", "starting_structure": "a calculated one from the Alexandria database"}, "ground_state": {"method": "r²SCAN", "program": "our DFT code", "energy_above_hull_meV_per_atom": 58, "magnetic_order": "none"}, "run_times": {"this_property": ["Our DFT code, r²SCAN single point with Bader charges (12 atoms, 540 k-points): 48 s on 4 vCPUs (Intel Xeon)."]}}